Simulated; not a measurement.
{"material": "amorphous Ga₀.₈Al₀.₂O₀.₉₁N₀.₃₉ on 4H-SiC", "family": "amorphous insulators on GaN and silicon carbide", "design": {"channel": "4H-SiC", "host": "Ga", "guest": "Al", "share": 0.2, "nitrogen": 0.3}, "what": "one cell of amorphous Ga₀.₈Al₀.₂O₀.₉₁N₀.₃₉", "formula": "Al11Ga45N22O51", "method": "Quenched from the melt with the learned potential PET-MAD, which also gave the vibrations, and relaxed with its cell in r²SCAN (our DFT code). The gap with vibrations is from one snapshot, so its difference from the gap at rest is noisy. A gap is at Γ. It passes over one filled level for every 20 anions, and up to as many empty ones that are spread over fewer than ten atoms. The optical permittivity is from r²SCAN in VASP.", "check_against_measurements": {"summary": "Barriers for holes were compared with 18 photoemission values from three groups, mostly of simple oxides on GaN. A change of insulator within one group's values was 0.63 eV off, against 1.03 eV for predicting no change, but among the metal oxides alone it was hardly better than predicting no change. Barriers for electrons failed the same check (1.6 eV off, no better than no change), and oxynitrides, the interface's own dipole and the other properties are unchecked.", "properties": {"barrier for holes": {"bar": "missed, with an error in a change of 0.63 eV, where 0.5 was allowed and predicting no change gives 1.03", "least_change_taken_as_resolved": "0.65 eV"}}, "failed": {"barrier for electrons": "an error in a change of 1.63 eV, against a bar of 0.50 and 1.60 for predicting no change"}}, "known_limit": "Against 12 measured cases on GaN and SiC, ten of this method's conduction edges were within about 0.8 eV, as often high as low. MgO's was about 3 eV too low, and that of an oxide of Al and Ti 1.5 eV too high. So a change in the barrier for electrons between insulators was no better than predicting none.", "caveats": ["By our own rule, a cell is partly crystallised if its cations' strongest Bragg peak is over half a perfect crystal's. Glassy ones have 0.15 to 0.4 of it, and some lie between.", "The hybrid's gaps of these glasses can miss those of real films by about 2 eV either way. Silica's is 9.9 eV against a measured 8.9 (Afanas'ev and Stesmans, 2000), and MgO's barriers on GaN are 2.3 eV for holes and 0.1 for electrons, against a measured 1.2 and 2.8 (Supardan and colleagues, 2019)."], "quench_ps": 14.4, "partly_crystallised": false, "density_g_cm3": 4.741, "optical_permittivity_zz": 3.833, "gap_ev": {"r2scan": 2.004, "hse06": 2.964, "dielectric_dependent_pbe0": 3.792, "dielectric_dependent_pbe0_with_vibrations": 3.848}, "cations": {"Al": {"anions_around": 4.0, "median_bond_angstrom": 1.785}, "Ga": {"anions_around": 4.267, "median_bond_angstrom": 1.917}}, "largest_force_left_ev_angstrom": 0.022, "structure_from_learned_potential": {"lattice_angstrom": [[11.704, 0.0, 0.0], [0.0, 11.704, 0.0], [0.0, 0.0, 11.704]], "sites_fractional": [["Ga", 0.4771, 0.4805, 0.6655], ["Ga", 0.2883, 0.8609, 0.7385], ["Ga", 0.8888, 0.8685, 0.9352], ["O", 0.1296, 0.5985, 0.9675], ["O", 0.8048, 0.3233, 0.4681], ["Ga", 0.3905, 0.1206, 0.7897], ["Al", 0.125, 0.2696, 0.2093], ["O", 0.9666, 0.4674, 0.5358], ["Ga", 0.7884, 0.1756, 0.5265], ["Ga", 0.6153, 0.3957, 0.1863], ["O", 0.6436, 0.2509, 0.7955], ["Ga", 0.6723, 0.9359, 0.4464], ["O", 0.9132, 0.8887, 0.7825], ["O", 0.6547, 0.0048, 0.821], ["Ga", 0.232, 0.9826, 0.06], ["N", 0.7725, 0.3754, 0.1271], ["Ga", 0.1491, 0.4986, 0.0871], ["O", 0.0099, 0.6787, 0.8149], ["N", 0.8221, 0.6706, 0.6435], ["O", 0.9552, 0.1694, 0.4613], ["O", 0.3296, 0.1033, 0.0915], ["N", 0.8178, 0.1585, 0.6936], ["Ga", 0.456, 0.2933, 0.3458], ["Ga", 0.761, 0.4618, 0.9632], ["Ga", 0.9013, 0.0495, 0.7805], ["N", 0.1634, 0.7954, 0.6562], ["O", 0.4937, 0.2721, 0.1856], ["Ga", 0.5237, 0.3196, 0.8652], ["O", 0.4412, 0.9112, 0.8761], ["Ga", 0.4969, 0.0889, 0.5077], ["N", 0.4257, 0.2075, 0.9268], ["N", 0.5236, 0.9697, 0.4049], ["Ga", 0.0788, 0.6309, 0.3262], ["N", 0.1834, 0.0546, 0.5233], ["O", 0.6754, 0.5856, 0.8687], ["O", 0.4276, 0.7577, 0.2312], ["Ga", 0.9542, 0.7667, 0.693], ["N", 0.1811, 0.4973, 0.7293], ["O", 0.8535, 0.5827, 0.0119], ["O", 0.8172, 0.4278, 0.8091], ["O", 0.5988, 0.7293, 0.5188], ["O", 0.2882, 0.7372, 0.8444], ["Al", 0.9857, 0.6402, 0.9614], ["Ga", 0.2937, 0.2679, 0.5503], ["O", 0.8681, 0.2539, 0.9342], ["O", 0.0083, 0.4203, 0.0328], ["Ga", 0.2655, 0.3755, 0.7904], ["Ga", 0.0269, 0.2884, 0.955], ["Ga", 0.9699, 0.3339, 0.4403], ["Ga", 0.6778, 0.4231, 0.4801], ["Al", 0.6955, 0.7746, 0.622], ["Al", 0.6352, 0.7299, 0.8967], ["Ga", 0.3624, 0.4536, 0.179], ["O", 0.0365, 0.5455, 0.1987], ["O", 0.6187, 0.7707, 0.7547], ["Ga", 0.1193, 0.4686, 0.5866], ["O", 0.5957, 0.3709, 0.3526], ["Ga", 0.4135, 0.8734, 0.3467], ["O", 0.0673, 0.2018, 0.0847], ["O", 0.1254, 0.0235, 0.947], ["Al", 0.459, 0.7384, 0.5568], ["O", 0.4916, 0.0643, 0.6814], ["O", 0.6262, 0.1721, 0.5532], ["Ga", 0.7066, 0.9974, 0.9714], ["Al", 0.7933, 0.2783, 0.8], ["N", 0.6503, 0.1137, 0.0642], ["O", 0.9531, 0.8798, 0.5725], ["N", 0.1728, 0.2591, 0.8813], ["Al", 0.1545, 0.1047, 0.8252], ["Al", 0.3888, 0.7908, 0.9447], ["O", 0.9511, 0.7681, 0.0398], ["Ga", 0.9966, 0.0579, 0.0677], ["Ga", 0.7784, 0.2096, 0.0869], ["N", 0.8799, 0.0292, 0.9529], ["O", 0.0445, 0.1045, 0.7236], ["N", 0.1336, 0.3124, 0.5369], ["N", 0.4266, 0.4471, 0.8242], ["Ga", 0.5045, 0.5304, 0.9577], ["Ga", 0.4957, 0.153, 0.0704], ["N", 0.5062, 0.694, 0.9868], ["Ga", 0.8768, 0.5924, 0.5091], ["O", 0.2687, 0.0202, 0.7733], ["Ga", 0.5442, 0.6709, 0.1531], ["Ga", 0.2129, 0.7252, 0.5162], ["N", 0.6975, 0.6811, 0.2006], ["Ga", 0.9009, 0.081, 0.3287], ["Ga", 0.5399, 0.913, 0.749], ["O", 0.4024, 0.6027, 0.5868], ["O", 0.2794, 0.5849, 0.1406], ["Ga", 0.3318, 0.515, 0.4652], ["O", 0.0028, 0.3388, 0.2815], ["Al", 0.2561, 0.0895, 0.3871], ["Al", 0.2891, 0.7302, 0.1689], ["O", 0.3547, 0.7659, 0.4506], ["Ga", 0.9231, 0.4294, 0.1712], ["N", 0.7316, 0.8273, 0.9747], ["Ga", 0.1286, 0.8975, 0.2881], ["O", 0.1604, 0.746, 0.2416], ["O", 0.7494, 0.5523, 0.4178], ["N", 0.6316, 0.4657, 0.6282], ["O", 0.2815, 0.9585, 0.3102], ["Ga", 0.0794, 0.1628, 0.5711], ["O", 0.1721, 0.1733, 0.3037], ["O", 0.3629, 0.4274, 0.3356], ["Ga", 0.1114, 0.9223, 0.5644], ["O", 0.2979, 0.8365, 0.0588], ["O", 0.8824, 0.122, 0.179], ["O", 0.7707, 0.0615, 0.4133], ["O", 0.1035, 0.9691, 0.1497], ["N", 0.9314, 0.6763, 0.3788], ["Ga", 0.1699, 0.6335, 0.8106], ["O", 0.32, 0.2432, 0.7069], ["O", 0.1172, 0.8247, 0.4331], ["N", 0.3814, 0.1822, 0.4389], ["Al", 0.7632, 0.6807, 0.3386], ["O", 0.6113, 0.4002, 0.9708], ["O", 0.4231, 0.8452, 0.6565], ["Ga", 0.6538, 0.1158, 0.7052], ["O", 0.3871, 0.3964, 0.5565], ["Ga", 0.2781, 0.2409, 0.0117], ["O", 0.7685, 0.8213, 0.3984], ["N", 0.5074, 0.5091, 0.1354], ["Ga", 0.7365, 0.5413, 0.7226], ["O", 0.6854, 0.9261, 0.6062], ["N", 0.1793, 0.5756, 0.459], ["Ga", 0.7941, 0.7222, 0.0852], ["Ga", 0.9294, 0.8312, 0.4243], ["N", 0.2382, 0.3589, 0.1229], ["O", 0.976, 0.9453, 0.3267]]}, "structure_after_r2scan": {"lattice_angstrom": [[11.5, -0.134, -0.049], [-0.134, 11.87, -0.109], [-0.049, -0.109, 11.698]], "sites_fractional": [["Ga", 0.4778, 0.4828, 0.6671], ["Ga", 0.292, 0.8604, 0.7449], ["Ga", 0.8866, 0.8694, 0.9323], ["O", 0.1287, 0.5962, 0.9739], ["O", 0.8057, 0.3211, 0.4698], ["Ga", 0.3889, 0.1257, 0.7845], ["Al", 0.1249, 0.2686, 0.2094], ["O", 0.9656, 0.4698, 0.533], ["Ga", 0.7882, 0.175, 0.5266], ["Ga", 0.6156, 0.3982, 0.1865], ["O", 0.6429, 0.2532, 0.7967], ["Ga", 0.6715, 0.9321, 0.4507], ["O", 0.9102, 0.8873, 0.78], ["O", 0.6532, 0.0075, 0.8221], ["Ga", 0.2316, 0.9786, 0.0561], ["N", 0.7715, 0.3742, 0.1273], ["Ga", 0.1461, 0.4947, 0.0897], ["O", 0.0155, 0.6836, 0.8192], ["N", 0.831, 0.6733, 0.6445], ["O", 0.9537, 0.1679, 0.4597], ["O", 0.3296, 0.1017, 0.087], ["N", 0.8175, 0.159, 0.6943], ["Ga", 0.4556, 0.2948, 0.3422], ["Ga", 0.7653, 0.4673, 0.9625], ["Ga", 0.8964, 0.0461, 0.7774], ["N", 0.1583, 0.8041, 0.6557], ["O", 0.4926, 0.2748, 0.182], ["Ga", 0.5232, 0.323, 0.8647], ["O", 0.435, 0.9012, 0.8675], ["Ga", 0.4958, 0.0905, 0.5059], ["N", 0.4245, 0.2102, 0.9248], ["N", 0.5213, 0.9664, 0.4112], ["Ga", 0.0787, 0.6314, 0.3281], ["N", 0.1868, 0.0618, 0.5205], ["O", 0.6872, 0.5907, 0.8668], ["O", 0.4272, 0.7603, 0.2287], ["Ga", 0.9724, 0.7732, 0.692], ["N", 0.1767, 0.4907, 0.733], ["O", 0.8589, 0.5864, 0.0185], ["O", 0.8224, 0.4272, 0.8113], ["O", 0.6027, 0.7265, 0.5186], ["O", 0.2873, 0.7294, 0.8407], ["Al", 0.9886, 0.6501, 0.9649], ["Ga", 0.2929, 0.2682, 0.5465], ["O", 0.8654, 0.2496, 0.935], ["O", 0.0068, 0.4132, 0.037], ["Ga", 0.2631, 0.3711, 0.7894], ["Ga", 0.0259, 0.284, 0.9562], ["Ga", 0.9727, 0.3319, 0.4409], ["Ga", 0.681, 0.4229, 0.4814], ["Al", 0.7017, 0.7727, 0.6244], ["Al", 0.6358, 0.7275, 0.895], ["Ga", 0.3614, 0.4551, 0.1822], ["O", 0.0363, 0.5415, 0.2037], ["O", 0.6189, 0.7694, 0.7544], ["Ga", 0.1187, 0.4687, 0.5868], ["O", 0.5968, 0.3732, 0.3519], ["Ga", 0.4102, 0.8715, 0.348], ["O", 0.0697, 0.1984, 0.0833], ["O", 0.1239, 0.0204, 0.9444], ["Al", 0.4606, 0.7369, 0.5553], ["O", 0.49, 0.0641, 0.6799], ["O", 0.6256, 0.1741, 0.5548], ["Ga", 0.706, 0.9974, 0.9731], ["Al", 0.7955, 0.2793, 0.8007], ["N", 0.6478, 0.1121, 0.0661], ["O", 0.9548, 0.889, 0.5718], ["N", 0.1705, 0.2553, 0.8797], ["Al", 0.1523, 0.1011, 0.8243], ["Al", 0.3878, 0.7848, 0.9433], ["O", 0.953, 0.7768, 0.0401], ["Ga", 0.9958, 0.0566, 0.0672], ["Ga", 0.7776, 0.2105, 0.088], ["N", 0.8783, 0.0275, 0.9508], ["O", 0.0435, 0.0984, 0.7189], ["N", 0.1297, 0.3133, 0.5359], ["N", 0.4243, 0.4462, 0.8246], ["Ga", 0.4994, 0.5284, 0.9624], ["Ga", 0.4937, 0.1549, 0.067], ["N", 0.5056, 0.6902, 0.9863], ["Ga", 0.8806, 0.5954, 0.5091], ["O", 0.2681, 0.0205, 0.7724], ["Ga", 0.5437, 0.6717, 0.1538], ["Ga", 0.2103, 0.7289, 0.5175], ["N", 0.6991, 0.6813, 0.2015], ["Ga", 0.8979, 0.0775, 0.3279], ["Ga", 0.5436, 0.9114, 0.7434], ["O", 0.4044, 0.6036, 0.59], ["O", 0.2785, 0.584, 0.1455], ["Ga", 0.331, 0.517, 0.4667], ["O", 0.0035, 0.336, 0.2821], ["Al", 0.2568, 0.0908, 0.3825], ["Al", 0.2862, 0.7291, 0.1665], ["O", 0.3546, 0.7597, 0.4475], ["Ga", 0.9224, 0.4263, 0.1752], ["N", 0.7294, 0.8284, 0.9779], ["Ga", 0.1261, 0.8961, 0.2843], ["O", 0.1568, 0.7461, 0.2397], ["O", 0.7503, 0.5513, 0.4174], ["N", 0.6348, 0.4665, 0.6298], ["O", 0.2814, 0.959, 0.3087], ["Ga", 0.0775, 0.1628, 0.5708], ["O", 0.1739, 0.1731, 0.2999], ["O", 0.3621, 0.428, 0.3377], ["Ga", 0.1163, 0.9303, 0.5631], ["O", 0.2952, 0.833, 0.056], ["O", 0.8809, 0.1205, 0.1792], ["O", 0.7667, 0.0587, 0.4139], ["O", 0.1024, 0.9674, 0.1472], ["N", 0.9323, 0.68, 0.3801], ["Ga", 0.1691, 0.6224, 0.8179], ["O", 0.3193, 0.2436, 0.7024], ["O", 0.1209, 0.8302, 0.4326], ["N", 0.3835, 0.1851, 0.4357], ["Al", 0.7623, 0.68, 0.3419], ["O", 0.6121, 0.4089, 0.9688], ["O", 0.4214, 0.845, 0.651], ["Ga", 0.6508, 0.1191, 0.7075], ["O", 0.382, 0.4004, 0.5583], ["Ga", 0.2757, 0.2395, 0.0116], ["O", 0.7679, 0.8207, 0.4008], ["N", 0.5076, 0.5104, 0.137], ["Ga", 0.7462, 0.5431, 0.7234], ["O", 0.6847, 0.9224, 0.6108], ["N", 0.178, 0.5783, 0.4618], ["Ga", 0.7953, 0.7264, 0.0872], ["Ga", 0.9311, 0.8338, 0.4257], ["N", 0.2377, 0.3583, 0.1229], ["O", 0.9738, 0.9446, 0.3241]]}, "run_times": ["r²SCAN and HSE06 on the channel's crystal in our DFT code (8 atoms): 8 s on 16 vCPUs (Intel Xeon).", "melt, quench and vibrations of the glass with PET-MAD, 6 runs (129 atoms): 1,604 to 1,886 s each on 4 vCPUs (Intel Xeon).", "r²SCAN relaxation of the glass in our DFT code, 6 runs (129 atoms): 150 to 509 s each on 16 vCPUs (Intel Xeon).", "levels of the glass in our DFT code, once with HSE06 and twice with dielectric-dependent PBE0, 6 runs (129 atoms): 658 to 970 s each on 16 vCPUs (Intel Xeon).", "melt and quench of the insulator on the channel with PET-MAD, 10 runs (305 atoms): 667 to 1,533 s each on 16 vCPUs (AMD EPYC, Intel Xeon).", "r²SCAN relaxation of the stack in our DFT code, 10 runs (401 atoms): 176 to 958 s each on 16 vCPUs (Intel Xeon)."]}